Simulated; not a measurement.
{"material": "5 layers of WS₂, stacked as AbA BcB CaC AcA CaC", "series": ["5 layers of WS₂: the stacking changes"], "method": "Plane-wave PAW DFT in VASP, with static nuclei and a dipole correction, for a free-standing stack. It's relaxed in r²SCAN+rVV10 at 380 eV and 12×12 k-points, and again in each of rev-vdW-DF2, optB86b-vdW and LDA, on that method's own lattice. The lattice is the lone layer's. HSE06-D3(BJ) gives single points on the r²SCAN+rVV10 structures, at 350 eV and 6×6 k-points. Levels are generalised Kohn–Sham ones, on the mesh and the lines of symmetry, or for HSE06 on its mesh and at the main method's edges and valleys. Spin–orbit coupling is left out unless it's named, and starts with spin were tried in r²SCAN+rVV10. Each layer's type of structure is assumed, and it may never have been made in that form. The stacking is chosen, and keeps its threefold symmetry. It needn't be the lowest. The FFT grids are set by hand, so that compared runs share them, and VASP warns wherever one is under its accurate size.", "definitions": "A stacking's letters are its planes' sites from the bottom, with capitals for the anions and a space between layers. Two layers are parallel if the sites run the same way from the first plane of each to its second. The binding energy is against the layers alone on the same lattice, per area of one interface, and a spacing is between the facing planes of atoms. The potential's step is the electrostatic potential in the vacuum above less that below, and so is positive where the dipole points up. An electron's vacuum level is that much higher below than above. The polarisation is the dipole per area, which is ε₀ times the step. The moved electrons are those that cross the middle of a gap as the layers are put together.", "known_errors": ["Against measurements, r²SCAN+rVV10's mean absolute error, as a share of their mean, is 16% for the steps of BN's and four dichalcogenides' parallel stacks of 2 to 6 layers (chiefly Wang et al., arXiv:2108.07659, and Cao et al., arXiv:2407.20303; 14 values, mostly too low; 18% in changes between like cases, with 13 of 16 the right way; mark met); 0.3% for hexagonal layers' lattice constants, against their bulk crystals' (11 values, mostly too high; 2.2% in changes between like cases, with 53 of 53 the right way; mark met); 1.6% for the distances between layers' middles, against their bulk crystals' (13 values, mostly too high; 3.4% in changes between like cases, with 67 of 67 the right way; mark met). The marks are our own, and were set beforehand.", "r²SCAN+rVV10's steps are 10% off measured ones in bilayers and 20% in thicker stacks, for BN and dichalcogenides. It puts MoS₂'s above those of WS₂, MoSe₂ and WSe₂, where the one study of all four puts it lowest.", "The LDA has no long-range dispersion. Its binding energies in an early sample of bilayers differ from r²SCAN+rVV10's by 34% (144 cases, mostly below, and 50% at worst).", "Band edges and gaps weren't checked against measurements. These methods' gaps, HSE06's included, are usually under a free layer's quasiparticle gap."], "layers": [{"layer": "WS₂", "structure": "trigonal prismatic (H)", "r²SCAN+rVV10": {"own_lattice_constant_A": 3.173, "strain_percent": 0.0, "size_of_its_own_step_V": 0.0}}], "each_layer_against_the_one_below": ["parallel", "parallel", "antiparallel", "antiparallel"], "lattice_constant_A": {"r²SCAN+rVV10": 3.173, "rev-vdW-DF2": 3.17, "optB86b-vdW": 3.168, "LDA": 3.131}, "binding_energy_meV_per_A2": {"r²SCAN+rVV10": 22.53, "LDA": 12.39}, "spacings_from_the_bottom_A": {"r²SCAN+rVV10": [3.127, 3.117, 3.125, 3.134], "rev-vdW-DF2": [3.051, 3.05, 3.055, 3.056], "optB86b-vdW": [3.066, 3.065, 3.073, 3.075], "LDA": [2.936, 2.94, 2.952, 2.949]}, "potential's_step_mV": {"r²SCAN+rVV10": -109.7, "rev-vdW-DF2": -122.3, "optB86b-vdW": -115.4, "LDA": -158.9, "HSE06-D3(BJ)": -98.5}, "methods_agree_on_its_sign": "yes", "polarisation_pC_per_m": {"r²SCAN+rVV10": -0.971, "rev-vdW-DF2": -1.083, "optB86b-vdW": -1.022, "LDA": -1.407, "HSE06-D3(BJ)": -0.872}, "rise_of_the_mean_potential_at_the_atoms_from_each_layer_to_the_next_mV": {"r²SCAN+rVV10": [-46.8, -55.3, -0.9, -6.9], "rev-vdW-DF2": [-52.3, -61.2, -0.9, -8.1], "rev-vdW-DF2 with spin–orbit coupling": [-51.7, -60.9, -1.1, -8.2], "optB86b-vdW": [-49.7, -57.8, -0.9, -7.1], "LDA": [-66.8, -79.3, -1.3, -11.8], "HSE06": [-41.9, -49.8, -0.8, -6.2]}, "electrons_moved_up_across_each_gap_1e12_per_cm2": {"r²SCAN+rVV10": [1.65, 1.71, -0.02, 0.07]}, "gap_eV": {"r²SCAN+rVV10": 1.239, "rev-vdW-DF2": 1.064, "rev-vdW-DF2 with spin–orbit coupling": 0.953, "optB86b-vdW": 1.096, "LDA": 0.938, "HSE06": 1.647}, "valence_and_conduction_edges_against_the_vacuum_above_eV": {"r²SCAN+rVV10": [-5.343, -4.103], "rev-vdW-DF2": [-5.383, -4.319], "rev-vdW-DF2 with spin–orbit coupling": [-5.377, -4.424], "optB86b-vdW": [-5.352, -4.255], "LDA": [-5.309, -4.371], "HSE06": [-5.545, -3.898]}, "their_places": {"r²SCAN+rVV10": ["Γ, with 3%, 20%, 40%, 31% and 7% on the layers from the bottom", "0.53 of the way from Γ to K, with 16%, 28%, 27%, 21% and 7% on the layers from the bottom"], "rev-vdW-DF2 with spin–orbit coupling": ["Γ, with 3%, 19%, 40%, 32% and 7% on the layers from the bottom", "0.53 of the way from Γ to K, with 32%, 39%, 21%, 5% and 2% on the layers from the bottom"], "HSE06": ["Γ, with 3%, 21%, 39%, 30% and 7% on the layers from the bottom", "K, with 100%, 0%, 0%, 0% and 0% on the layers from the bottom"]}, "r²SCAN+rVV10_structure": {"cell_A": [[2.7482, -1.5867, 0.0], [2.7482, 1.5867, 0.0], [0.0, 0.0, 43.0]], "fractional_positions": {"S": "0.0000 0.0000 0.1727; 0.0000 0.0000 0.2455; 0.3333 0.3333 0.3182; 0.3333 0.3333 0.3910; 0.6667 0.6667 0.4635; 0.6667 0.6667 0.5363; 0.0000 0.0000 0.6089; 0.0000 0.0000 0.6817; 0.6667 0.6667 0.7546; 0.6667 0.6667 0.8274", "W": "0.3333 0.3333 0.2091; 0.6667 0.6667 0.3546; 0.0000 0.0000 0.4999; 0.6667 0.6667 0.6453; 0.0000 0.0000 0.7910"}}, "run_times": ["r²SCAN+rVV10 relaxation in VASP, 3 runs (3 atoms): 62 to 98 s each on 8 vCPUs (AMD EPYC).", "r²SCAN+rVV10 relaxation in VASP (15 atoms): 941 s on 16 vCPUs (AMD EPYC).", "r²SCAN+rVV10 single point and bands in VASP (15 atoms): 346 s on 32 vCPUs (AMD EPYC).", "rev-vdW-DF2 relaxation in VASP, 3 runs (3 to 15 atoms): 80 to 389 s each on 8 vCPUs (AMD EPYC).", "rev-vdW-DF2 single point and bands in VASP (15 atoms): 245 s on 16 vCPUs (Intel Xeon).", "rev-vdW-DF2 single point and bands with spin–orbit coupling in VASP (15 atoms): 1,015 s on 32 vCPUs (AMD EPYC).", "optB86b-vdW relaxation in VASP, 3 runs (3 to 15 atoms): 68 to 439 s each on 8 vCPUs (AMD EPYC).", "optB86b-vdW single point and bands in VASP (15 atoms): 257 s on 16 vCPUs (AMD EPYC).", "LDA relaxation in VASP, 3 runs (3 to 15 atoms): 35 to 1,216 s each on 8 vCPUs (AMD EPYC).", "LDA single point and bands in VASP (15 atoms): 202 s on 16 vCPUs (AMD EPYC).", "r²SCAN+rVV10 single points with spin in VASP (15 atoms): 1,327 s on 16 vCPUs (Intel Xeon).", "r²SCAN+rVV10 single points of the layers, together and alone, in VASP (15 atoms): 485 s on 16 vCPUs (AMD EPYC).", "HSE06-D3(BJ) single point in VASP (15 atoms): 1,436 s on 32 vCPUs (AMD EPYC)."]}